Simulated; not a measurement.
{"formula": "NiPd3Si4", "space_group": "P2_1/m", "property": "dilute substitutional solute", "of": {"solute": "B", "on_the_site_of": "Si"}, "method": {"name": "r²SCAN supercell, relaxed in a fixed cell and corrected for its strain", "program": "dft", "known_error": "In pure non-magnetic metals, plain r²SCAN missed 22 measured heats of solution by 0.13 eV on average and up to 0.5, 32 changes of volume by 0.6 Å³ and up to 3.8, with transition metals' the worst, and 18 bindings with a vacancy by 0.07 eV and up to 0.2, and all three heats at saturation were 0.3 to 0.7 eV too high; no compound was checked."}, "notes": ["No site between the atoms was calculated, and B usually prefers one in a metal. Each relaxation kept its starting symmetry, so a lower form with less would have been missed. Zero-point motion and the entropy of vibrations are left out.", "An element's sites are numbered in the order in which the structure lists them."], "values": {"replaces": "Si", "site": ["Si", "2e", 0.6971, 0.25, 0.7975], "heat_of_solution_from_its_element_eV": 1.41, "chemical_potential_of_the_replaced_atom_for_that_heat_from_its_element_eV": 0.0, "heat_of_solution_at_saturation_eV": 1.47, "change_of_volume_Å3_per_solute_atom": -5.9}, "structure": {"cell": {"a": 5.471, "b": 3.431, "c": 12.009, "beta": 90.19}, "sites": [["Ni", "2e", 0.0029, 0.25, 0.1501], ["Pd", "2e", 0.0065, 0.25, 0.6601], ["Pd", "2e", 0.501, 0.25, 0.0936], ["Pd", "2e", 0.5048, 0.25, 0.5995], ["Si", "2e", 0.1565, 0.25, 0.9619], ["Si", "2e", 0.1767, 0.25, 0.463], ["Si", "2e", 0.6821, 0.25, 0.2787], ["Si", "2e", 0.6971, 0.25, 0.7975]], "relaxed_in": "r²SCAN", "starting_structure": "an ordered model of a disordered alloy, made by putting other elements into a structure from the Materials Project or the Crystallography Open Database and relaxing it with the learned potential PET-OMat"}, "ground_state": {"method": "r²SCAN", "program": "dft", "energy_above_hull_meV_per_atom": 37, "magnetic_order": "none"}, "notes_on_the_results": {"notes": ["One atom of B took the place of one of Si in a supercell of 96 atoms that repeats every 10.9 Å, and the atoms were relaxed in the fixed cell. Each of four unlike sites was calculated.", "Its heat of solution on Si4 is 1.41 eV, counted from α-rhombohedral B (space group R-3m). That is for the growth of the host that favours the solute most, with a chemical potential, counted from the element at 0 K, of 0.00 eV for Si, in equilibrium with solid NiSi₂ from the Materials Project and solid Pd₂Si from the Materials Project. It would be 1.53 eV on Si2, 1.55 eV on Si3 and 1.56 eV on Si1. At saturation the heat on Si4 is 1.47 eV, with chemical potentials, counted from the elements at 0 K, of −0.06 eV for B and 0.00 eV for Si, in equilibrium with solid NiSi₂ from the Materials Project, solid Pd₂Si from the Materials Project and solid SiB₃ from the Materials Project. The higher that is, the less dissolves there. The other elements' sites weren't calculated, and may be cheaper. The host lies 37 meV per atom above its competing phases, which set the chemical potentials. Its own atoms' are on average that much higher, and one element's may be several times that, which would shift the heats.", "Relaxing moves the nearest atoms: 4 Pd by between 0.23 Å inwards and 0.07 Å outwards; 2 Ni by 0.02 Å inwards on average. By the cell's stress and the host's bulk modulus, each atom of B would shrink the crystal by 5.9 Å³, or 42% of a mean atom's volume. No moment was put on the solute."]}, "run_times": {"this_property": ["Choice of a supercell: 2 s on 16 vCPUs (AMD EPYC).", "r²SCAN single point, 11 runs: from 22 s (16 atoms, 648 k-points) to 6.4 min (96 atoms, 108 k-points) on 16 vCPUs, summing to 34 min.", "r²SCAN relaxation in a fixed cell, 8 runs (96 atoms, 12 k-points): from 84 s (4 steps) to 2.3 min (6 steps) on 16 vCPUs (AMD EPYC), summing to 14 min.", "Together these used 13 vCPU-hours.", "Its runs, timed or not, include those on the perfect crystal, but not any shared ones behind its elements' energies and its competing phases."]}}